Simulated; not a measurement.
{"property": "binding energies and charge levels of a defect pair", "host": "4H-SiC", "formula": "SiC", "space_group": "P6_3mc", "defect": "B on a site of Si next to an interstitial F", "symbol": "B_Si–F_i", "method": "The defects' values and the gaps are calculated by DFT, and not measured. The main ones are the hybrid HSE06's, with r²SCAN's beside them where those were obtained. The program is the DFT code, a plane-wave PAW code, at 420 eV, with one mean-value k-point in each supercell. In every functional the cell is held at r²SCAN's lattice, and the host's sites and the distances between them are r²SCAN's. At each charge r²SCAN relaxed many starts in the small cell (sites, bonds made or broken, spins and random moves), and the best of those in the main cell. HSE06 then relaxed the best few at the charges that might be stable, with further starts where a carrier might settle on one atom. In the main cell the lowest states' energies add r²SCAN's change from that k-point to a 2×2×2 mesh. Charged cells have Kumagai and Oba's correction (Phys. Rev. B 89, 195205), by our own code, with the static permittivity. Band edges are the perfect crystal's in the same functional, a hybrid's from a coarse mesh plus r²SCAN's change to a fine one, and they aren't shifted to the measured gap. As a check of the size, r²SCAN's lowest structures were relaxed again in the large cell. There is no spin–orbit coupling, dispersion term or vibrational energy. Each run's spin is collinear and fixed. Open shells with no net spin were tried only on dangling bonds in a covalent crystal, or where some moments had turned over by themselves. Holes on separate anions were mostly tried only with parallel spins, so their net spin is undecided.", "known_error": "Against 60 measured levels of pairs, most of them in Si and none a deep one in an oxide, this method's HSE06 missed by 0.09 eV on average and by at most 0.42, so close levels or spins may be in the wrong order, and 14 of the 60 came out metastable or at or beyond a band's edge. Against 18 measured binding energies HSE06 missed by 0.21 eV on average and by at most 0.74, nearly always binding too strongly. Other functionals' values weren't checked against measurements. Levels in wide-gap oxides and nitrides are probably less sure, since they move with the share of exact exchange. The large cell moved about 95% of r²SCAN's levels and bindings by 0.09 eV or less, though it tends to move a layered host's further. Searching 61 defects again, with three times the random moves, found a lower state in HSE06 for 5 of them, by 0.2 to 0.5 eV, and at 7 of 183 stable charges.", "definitions": "The two parts are nearest neighbours of their kinds of site, and an interstitial lies beside its partner or on an atom beside it. A binding energy is the separate parts' energy less the pair's, so it's positive where they attract. At a fixed charge the parts share it in the cheapest way that their counted states allow, which may leave a hole (h⁺) or an electron (e⁻) to the crystal. At a given Fermi level each has its own stable charge, and electrons come and go at that level. A neutral defect is the lowest of its neutral state and its charged ones with their carriers given to the crystal, at the band's edge or self-trapped. Each charge has the lowest sites, shape and spin that were found for it, so a level may join states on unlike sites. Levels are thermodynamic. Stable charges, structures and unlabelled values are HSE06's. A level at or just beyond an edge is of a localised state, and may lie inside the real gap, above all where HSE06's is too narrow. Another functional's values are for the same charges, from its own valence band, and may lie outside its own gap. They're left out where no such state was obtained in it, or its lowest isn't counted. A state isn't counted if a carrier has over 30% of its weight spread on the far half of the atoms, so shallow, hydrogen-like levels are missing, and such a donor or acceptor shows as charged across the gap. Nor is one in which the host breaks down at an extreme charge, by joining its anions with more holes than the parts bring or by further atoms leaving their sites, though most that have a milder charge's shape do count, as do most pairs with v_O at +2. Such states weren't searched in full. A state's energy is its cell's less the perfect cell's, with its electrons exchanged at the valence band's top and no reservoir for its atoms. Its nearest atoms are in Å from its middle. An atom's moment is the spin in its share of the cell, which can be a neighbour's dangling bond's. A small v is a vacancy.", "notes_with_values_in_HSE06_unless_they_name_another_method": ["Some of these results are doubtful; see the notes after them."], "band_gap_eV": {"HSE06": 3.14, "r2SCAN": 2.6}, "binding_energies": {"at_fixed_charge": [{"reaction": "B_Si(-1) + F_i(+1) → B_Si–F_i(0)", "binding_eV": {"HSE06": 1.95, "r2SCAN": 1.93, "r2SCAN_in_the_large_cell": 1.91}}, {"reaction": "B_Si(-1) + F_i(-1) → B_Si–F_i(-2)", "binding_eV": {"HSE06": -0.59, "r2SCAN": -0.57, "r2SCAN_in_the_large_cell": -0.57}}], "by_fermi_level_in_HSE06": [{"fermi_level": "the valence band's top", "reaction": "B_Si(0) + F_i(+1) + e⁻ → B_Si–F_i(0)", "binding_eV": {"HSE06": 1.65}}, {"fermi_level": "mid-gap", "reaction": "B_Si(-1) + F_i(-1) → B_Si–F_i(0) + 2 e⁻", "binding_eV": {"HSE06": 0.69}}, {"fermi_level": "the conduction band's bottom", "reaction": "B_Si(-1) + F_i(-1) → B_Si–F_i(-2)", "binding_eV": {"HSE06": -0.59}}], "between_neutral_defects_in_HSE06": {"binding_eV": {"HSE06": 3.53}, "with_their_carriers_in_the_crystal": ["F_i(-1)"]}}, "stable_charges_in_HSE06": [0, -2], "charge_transition_levels": [{"transition": "(0/-2)", "above_valence_band_eV": {"HSE06": 2.21, "r2SCAN": 1.74, "r2SCAN_in_the_large_cell": 1.75}, "below_conduction_band_in_HSE06_eV": 0.93}], "levels_of_metastable_charges_between": [{"transition": "(0/-1)", "above_valence_band_eV": {"HSE06": 2.76, "r2SCAN": 2.23}, "below_conduction_band_in_HSE06_eV": 0.38}, {"transition": "(-1/-2)", "above_valence_band_eV": {"HSE06": 1.65, "r2SCAN": 1.26}, "below_conduction_band_in_HSE06_eV": 1.49}], "levels_at_or_just_beyond_an_edge_in_HSE06": [{"transition": "(+1/0)", "above_valence_band_eV": {"HSE06": -0.02, "r2SCAN": -0.21, "r2SCAN_in_the_large_cell": -0.21}, "below_conduction_band_in_HSE06_eV": 3.16}], "parts_alone": {"B_Si": {"stable_charges_in_HSE06": [0, -1], "charge_transition_levels": [{"transition": "(0/-1)", "above_valence_band_eV": {"HSE06": 0.29}, "below_conduction_band_in_HSE06_eV": 2.85}], "levels_at_or_just_beyond_an_edge_in_HSE06": [{"transition": "(+1/0)", "above_valence_band_eV": {"HSE06": -0.08}, "below_conduction_band_in_HSE06_eV": 3.22}]}, "F_i": {"stable_charges_in_HSE06": [1, -1], "charge_transition_levels": [{"transition": "(+1/-1)", "above_valence_band_eV": {"HSE06": 0.94, "r2SCAN": 0.5, "r2SCAN_in_the_large_cell": 0.51}, "below_conduction_band_in_HSE06_eV": 2.2}]}}, "states": [{"method": "HSE06, with r²SCAN's change to the finer mesh in its energy", "charge": 2, "stable_for_fermi_levels_eV": null, "net_spin_μB": 0, "structure": "One F lies 0.81 Å from a 4-fold site of Si, with 1 B at 1.44 Å and 1 C at 1.68 Å. One B lies 0.66 Å from a 4-fold site of Si, with 1 F at 1.44 Å and 2 C at 1.54 Å. Those two atoms are 1.44 Å apart.", "energy_eV": {"HSE06": -322.513}, "of_which_Kumagai_Oba_correction_eV": 0.628}, {"method": "HSE06, with r²SCAN's change to the finer mesh in its energy", "charge": 1, "stable_for_fermi_levels_eV": null, "net_spin_μB": 1, "structure": "One F lies 0.86 Å from a 4-fold site of Si, with 1 B at 1.45 Å and 1 C at 1.56 Å. One B lies 0.63 Å from a 4-fold site of Si, with 1 F at 1.45 Å and 2 C at 1.54 Å. Those two atoms are 1.45 Å apart. Its largest moments, in μB, are 0.66 on C.", "energy_eV": {"HSE06": -322.702}, "of_which_Kumagai_Oba_correction_eV": 0.164}, {"method": "HSE06, with r²SCAN's change to the finer mesh in its energy", "charge": 0, "stable_for_fermi_levels_eV": [0.0, 2.21], "net_spin_μB": 0, "structure": "One B lies 0.51 Å from a 4-fold site of Si, with 1 F at 1.52 Å and 3 C at 1.67 to 1.71 Å. One F lies between the sites, with 1 C at 1.46 Å and 1 B at 1.52 Å. Those two atoms are 1.52 Å apart.", "energy_eV": {"HSE06": -322.72}, "of_which_Kumagai_Oba_correction_eV": 0, "nearest_atoms": ["B 0.11 -0.14 -0.74", "F -0.11 0.14 0.74", "C 0.13 -0.16 2.14", "C 0.11 -1.80 -0.91", "C 1.56 0.68 -0.94", "C -1.36 0.70 -1.01", "Si -1.49 0.77 2.47", "Si 1.73 0.77 2.43"], "next_state_found": {"method": "HSE06, with r²SCAN's change to the finer mesh in its energy", "higher_by_eV": {"HSE06": 0.02}, "net_spin_μB": 0, "structure": "One F lies between the sites, with 1 C at 1.46 Å and 1 B at 1.51 Å. One B lies 0.51 Å from a 4-fold site of Si, with 1 F at 1.51 Å and 3 C at 1.66 to 1.71 Å. Those two atoms are 1.51 Å apart."}}, {"method": "HSE06, with r²SCAN's change to the finer mesh in its energy", "charge": -1, "stable_for_fermi_levels_eV": null, "net_spin_μB": 1, "structure": "One B lies 0.48 Å from a 4-fold site of Si, with 1 F at 1.38 Å and 3 C at 1.71 to 1.72 Å. One F lies 0.94 Å from a 4-fold site of Si, with 1 B at 1.38 Å, 3 C at 1.90 to 2.34 Å and 1 Si at 2.32 Å. Those two atoms are 1.38 Å apart. Its largest moments, in μB, are 0.59 on C.", "energy_eV": {"HSE06": -319.96}, "of_which_Kumagai_Oba_correction_eV": 0.175}, {"method": "HSE06, with r²SCAN's change to the finer mesh in its energy", "charge": -2, "stable_for_fermi_levels_eV": [2.21, 3.14], "net_spin_μB": 0, "structure": "One B lies on a 4-fold site of Si, with 4 C at 1.76 to 1.80 Å. One F lies between the sites, with 3 Si at 1.84 to 1.85 Å and 6 C at 2.25 to 2.29 Å. Those two atoms are 2.63 Å apart.", "energy_eV": {"HSE06": -318.308}, "of_which_Kumagai_Oba_correction_eV": 0.674, "nearest_atoms": ["B 0.00 -0.90 0.96", "F 0.00 0.90 -0.96", "C 0.00 -0.89 2.71", "C 0.00 -2.55 0.34", "C 1.50 -0.09 0.39", "C -1.50 -0.09 0.39", "Si -1.50 0.00 -1.54", "Si 1.50 0.00 -1.55", "Si 0.00 2.64 -1.58", "C 0.00 2.74 0.35", "C 1.61 1.81 -2.28", "C -1.61 1.81 -2.28", "C 0.00 -0.97 -2.29", "Si 1.52 1.73 0.93", "Si -1.52 1.74 0.93"], "next_state_found": {"method": "HSE06", "higher_by_eV": {"HSE06": 0.48}, "net_spin_μB": 0, "structure": "One B lies on a 4-fold site of Si, with 4 C at 1.72 to 1.85 Å and 1 F at 2.14 Å. One F lies between the sites, with 2 Si at 1.76 Å, 1 B at 2.14 Å and 4 C at 2.20 to 2.27 Å. Those two atoms are 2.14 Å apart."}}], "search": {"charges_tried": [-4, -3, -2, -1, 0, 1, 2, 3, 4], "r2SCAN_relaxations_in_the_small_cell": 565, "r2SCAN_relaxations_in_the_main_cell": 51, "HSE06_relaxations": 15}, "host_crystal": {"lattice": "relaxed in r²SCAN", "primitive_cell_Å": ["3.0775 0.0000 0.0000", "-1.5388 2.6652 0.0000", "0.0000 0.0000 10.0765"], "atoms_Å": ["Si 0.0000 0.0000 10.0762", "Si 0.0000 0.0000 5.0380", "Si 0.0000 1.7768 2.5194", "Si 1.5388 0.8884 7.5577", "C 0.0000 0.0000 1.8885", "C 0.0000 0.0000 6.9268", "C 0.0000 1.7768 4.4143", "C 1.5388 0.8884 9.4526"], "static_permittivity_in_r2SCAN_xx_yy_zz": [9.7, 9.7, 10.4], "supercells": {"small": {"atoms": 96, "nearest_image_Å": 10.7}, "main": {"atoms": 160, "nearest_image_Å": 12.3, "matrix": [[0, 4, 0], [2, -1, -1], [-5, -2, 0]], "k_point": [0.188, 0.145, 0.25]}, "large": {"atoms": 320, "nearest_image_Å": 15.9}}}, "notes_on_the_results": {"notes_with_values_in_HSE06_unless_they_name_another_method": ["In r²SCAN, at some Fermi levels, the atoms of B_Si–F_i are lower as another defect of charge +2, which isn't counted. There: One C lies between the sites, with 1 C at 1.41 Å, 1 B at 1.51 Å and 1 Si at 2.10 Å. One B lies 0.45 Å from a 4-fold site of Si, with 3 C at 1.51 to 1.59 Å. One F lies 0.69 Å from a 4-fold site of C, with 2 Si at 1.81 Å."]}, "run_times": ["search of many r²SCAN relaxations, four at a time, in the small cell, 13 runs (96 to 97 atoms): 441 to 1,334 s each on 16 vCPUs (AMD EPYC).", "r²SCAN relaxation, in the main cell, 52 runs: 28 to 127 s each on 8 vCPUs (AMD EPYC, Intel Xeon).", "HSE06 band edges, in the primitive cell (8 atoms): 8 s on 32 vCPUs (AMD EPYC).", "r²SCAN band edges, in the primitive cell, 2 runs (8 atoms): 6 to 10 s each on 32 vCPUs (AMD EPYC).", "HSE06 relaxation, in the main cell, 16 runs: 5 to 13 s each on one H100.", "r²SCAN single point, in the main cell on 2×2×2 k-points, 25 runs: 31 to 96 s each on 16 vCPUs (AMD EPYC).", "r²SCAN single point, in the main cell, 9 runs: 21 to 45 s each on 8 vCPUs (AMD EPYC, Intel Xeon).", "r²SCAN relaxation, in the large cell: 31 s on 32 vCPUs (AMD EPYC).", "r²SCAN relaxation, in the large cell, 4 runs: 4 to 7 s each on one H100."]}